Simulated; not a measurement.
{"formula": "C14H19BrO4", "space_group": "P2_1", "property": "effective masses", "method": {"name": "r²SCAN+rVV10 without spin–orbit coupling or phonons, as the bare bands' conductivity masses, averaged over each edge's carriers at 300 K", "program": "The DFT code and BoltzTraP2 26.3.1"}, "notes": ["A carrier's mass is the harmonic mean over directions.", "The distance to the next band is the least at one k-point, among the states within 0.1 eV of the edge.", "Values are capped at 50 mₑ. A heavier mass is only rough, and the interpolation's noise can make it far too light.", "Coordinates of k are in the reciprocal axes of the conventional cell.", "The remaining notes are on the crystal's structure and ground state.", "In a crystal of molecules, the gap in r²SCAN+rVV10 was typically 35 to 45% narrower than by G₀W₀ in our tests."], "values": {"electron_mass_mₑ": 5.9, "electron_masses_by_direction_mₑ": {"along b": 2.6, "along a": 8.3, "normal to the ab plane": "over 50"}, "electron_density_of_states_mass_mₑ": 6.4, "effective_density_of_conduction_states_at_300_K_per_cm3": 4.1e+20, "conduction_bottom_at": "zone-boundary point k = (0, 0, 0.5)", "distance_to_the_next_conduction_band_eV": 0.0, "hole_mass_mₑ": 4.3, "hole_masses_by_direction_mₑ": {"along c": 1.5, "normal to the bc plane": "over 50", "along b": "over 50"}, "hole_density_of_states_mass_mₑ": 12, "effective_density_of_valence_states_at_300_K_per_cm3": 1e+21, "valence_top_at": "zone-boundary point k = (0.5, 0, −0.5)", "distance_to_the_next_valence_band_eV": 0.0}, "structure": {"cell": {"a": 7.085, "b": 8.565, "c": 11.042, "beta": 105.15}, "sites": [["C", "2a", 0.0275, 0, 0.0489], ["C", "2a", 0.0479, 0.7268, 0.5413], ["C", "2a", 0.1137, 0.9895, 0.1891], ["C", "2a", 0.1678, 0.1964, 0.514], ["C", "2a", 0.1856, 0.0061, 0.9779], ["C", "2a", 0.2153, 0.1606, 0.6526], ["C", "2a", 0.2609, 0.117, 0.2383], ["C", "2a", 0.316, 0.3623, 0.2798], ["C", "2a", 0.3287, 0.137, 0.0229], ["C", "2a", 0.3595, 0.1149, 0.381], ["C", "2a", 0.3949, 0.2907, 0.4101], ["C", "2a", 0.3999, 0.5528, 0.8078], ["C", "2a", 0.4153, 0.1546, 0.1646], ["C", "2a", 0.4605, 0.3283, 0.2015], ["H", "2a", 0.0028, 0.9914, 0.2411], ["H", "2a", 0.0598, 0.6074, 0.9691], ["H", "2a", 0.0723, 0.4029, 0.9844], ["H", "2a", 0.0751, 0.7488, 0.6416], ["H", "2a", 0.0935, 0.8278, 0.4958], ["H", "2a", 0.1314, 0.6251, 0.5254], ["H", "2a", 0.1228, 0.0192, 0.8773], ["H", "2a", 0.1341, 0.0572, 0.6676], ["H", "2a", 0.1732, 0.2574, 0.7039], ["H", "2a", 0.2696, 0.8967, 0.9934], ["H", "2a", 0.2648, 0.482, 0.2805], ["H", "2a", 0.2994, 0.6036, 0.857], ["H", "2a", 0.327, 0.5508, 0.708], ["H", "2a", 0.3714, 0.1401, 0.69], ["H", "2a", 0.3881, 0.8452, 0.7449], ["H", "2a", 0.4341, 0.4022, 0.1182], ["H", "2a", 0.4306, 0.4329, 0.8398], ["H", "2a", 0.4897, 0.0417, 0.4059], ["H", "2a", 0.4529, 0.8225, 0.5467], ["O", "2a", 0.1524, 0.2625, 0.2238], ["O", "2a", 0.2302, 0.0668, 0.4516], ["O", "2a", 0.2799, 0.328, 0.4933], ["O", "2a", 0.3856, 0.2196, 0.9503], ["Br", "2a", 0.2403, 0.7835, 0.2334]], "relaxed_in": "r²SCAN+rVV10", "starting_structure": "a measured one from the Crystallography Open Database"}, "ground_state": {"method": "r²SCAN+rVV10", "program": "dft", "energy_above_hull_meV_per_atom": 185, "magnetic_order": "none"}, "notes_on_the_results": {"notes": ["Electrons, whose edge lies at the zone-boundary point k = (0, 0, 0.5): 2.60 mₑ along b, 8.35 along a and 380 normal to the ab plane, with a harmonic mean of 5.91. Their density-of-states mass, with all bands and valleys, is 6.39 mₑ. At the edge's own wavevector, the next band lies 0.24 eV higher. Among the states within 0.1 eV of the edge, that vertical distance falls to zero.", "Holes, whose edge lies at the zone-boundary point k = (0.5, 0, −0.5): 1.47 mₑ along c, 68 normal to the bc plane and 170 along b, with a harmonic mean of 4.27. Their density-of-states mass, with all bands and valleys, is 11.9 mₑ. At the edge's own wavevector, the next band lies 0.02 eV lower. Among the states within 0.1 eV of the edge, that vertical distance falls to zero.", "The remaining notes are on the crystal's structure and ground state.", "Its volume ends 5% smaller than in the measured structure from which it began. The calculation leaves out thermal and zero-point expansion."], "on_the_method": {"known_error": "We have no test on crystals of molecules or on bands as narrow as its electrons' and holes', whose masses depend strongly on the functional, and whose real carriers often hop as small polarons."}}, "run_times": {"this_property": ["r²SCAN+rVV10 single point with band energies, 6 runs (76 atoms, 16 k-points): from 25 s (bands at 1 k-point) to 5.7 min (bands at 320 k-points) on 16 vCPUs (Intel Xeon), summing to 18 min.", "BoltzTraP2, band interpolation and Boltzmann transport (76 atoms, 6 bands, 484 irreducible k-points): 4 s on 4 vCPUs (Intel Xeon).", "Together these used 4.7 vCPU-hours."]}}